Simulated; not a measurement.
{"formula": "PbScO2F", "space_group": "P4mm", "property": "relaxed structure and formation energy", "method": {"name": "r²SCAN", "program": "dft", "known_error": "On oxides and halides in our tests, it missed measured formation enthalpies by 0.07 eV per atom and volumes by 1% on average. Its competing phases and elements may have used any of our builds. Put on one zero, their energies agreed within 0.13 meV per atom in nine of ten, but about one magnetic run in fifty ended in another state."}, "notes": ["A learned potential took the relaxation's first steps, and DFT finished it. No distortion of lower symmetry was looked for, except any that an order of spins or orbitals brings, so the crystal may be unstable against one.", "The values with spin–orbit coupling rest on a further run, with no atom moved. All the others leave it out. In our tests on four compounds of Pb, formation energies lay 0.12 eV per atom below measured enthalpies on average without the coupling, and 0.03 below with it.", "The hull is built from a list of measured and predicted phases of these elements, in the same method. Most of those were relaxed by a learned potential and then loosely by DFT, which in a few left the potential's cell as it was.", "In our tests the cohesive energies of 22 transition metals missed by 0.4 eV per atom on average, and a compound carries its elements' errors in proportion.", "Without spin–orbit coupling, which lowers free atoms of Tl, Pb, Bi and Po, the cohesive energy is too high.", "Our list of phases has no other structure of this formula, so none was compared.", "The gap in r²SCAN is typically 20 to 30% too narrow, by our tests.", "With spin–orbit coupling a gap in r²SCAN is usually too narrow, so it needn't be nearer the real one than the gap without."], "structure": {"cell": {"a": 4.093, "c": 4.358}, "sites": [["Pb", "1a", 0, 0, 0], ["Sc", "1b", 0.5, 0.5, 0.3793], ["O", "2c", 0.5, 0, 0.2984], ["F", "1b", 0.5, 0.5, 0.8444]], "relaxed_in": "r²SCAN", "before_relaxation": {"source": "a calculated one from the Open Quantum Materials Database", "space_group": "P4mm", "cell": {"a": 4.073, "c": 4.27}, "sites": [["Pb", "1a", 0, 0, 0], ["Sc", "1b", 0.5, 0.5, 0.3921], ["O", "2c", 0.5, 0, 0.3144], ["F", "1b", 0.5, 0.5, 0.8635]]}}, "values": {"formation_energy_eV_per_atom": -2.923, "energy_above_hull_meV_per_atom": 29, "cohesive_energy_eV_per_atom": 5.6, "band_gap_eV": 3.03, "gap_is_direct": false, "least_direct_gap_eV": 3.23, "density_g_per_cm3": 6.9, "volume_Å3_per_atom": 14.6, "magnetic_order": "none", "formation_energy_with_spin_orbit_eV_per_atom": -2.865, "band_gap_with_spin_orbit_eV": 2.77, "least_direct_gap_with_spin_orbit_eV": 2.93, "dimensions_of_bonding": 3, "is_polar": true, "nearest_neighbours_Å": {"Sc–F": 2.03, "Sc–O": 2.08, "Pb–O": 2.42}, "neighbours": {"Pb": "4 O at 2.42 Å [PbO₄, all to one side, with angles of 73 and 115°]", "Sc": "2 F at 2.03 and 2.33 Å and 4 O at 2.08 Å [ScF₂O₄ octahedron, uneven bonds, angles 80 to 100°]", "O": "2 Sc at 2.08 Å (160° apart) and 2 Pb at 2.42 Å", "F": "2 Sc at 2.03 and 2.33 Å (180° apart)"}, "shortest_distances_of_other_pairs_Å": {"Pb–Sc": 3.33}, "lowest_mixture_of_other_formulas": [{"formula": "Sc2O3", "space_group": "Ia-3", "share_of_atoms": 0.5, "formation_energy_eV_per_atom": -3.857, "structure_is_from": "the Materials Project"}, {"formula": "Pb2OF2", "space_group": "P4_2/nmc", "share_of_atoms": 0.5, "formation_energy_eV_per_atom": -2.046, "structure_is_from": "the Materials Project"}], "energy_above_that_mixture_meV_per_atom": 29}, "notes_on_the_results": {"notes": ["Through its 4 O, Pb shares edges with 4 Sc, and corners with 4 Pb (Pb–O–Pb 115°). Through its 4 O and 2 F, Sc shares edges with 4 Pb, and corners with 6 Sc (Sc–O/F–Sc 160 to 180°).", "The formation energy is relative to fcc Pb, hcp Sc (ferromagnetic in r²SCAN, unlike the real metal; the moments lower that metal by about 40 meV per Sc atom), O₂ molecules and F₂ molecules.", "No moments survive from a start with parallel spins.", "The band gap is indirect, from a point near k = (0.19, 0, 0.5) to Z. At their nearest, the two edges' k-points lie 0.29 Å⁻¹ apart. The least direct gap lies at Z. Here k is in the reciprocal axes of the conventional cell."]}, "run_times": {"relaxation_and_ground_state": ["The learned potential PET-MAD, first guess at the structure, which DFT may not use (5 atoms): 10 s on 4 vCPUs (Intel Xeon).", "r²SCAN single point, 3 runs (5 atoms): from 7 s (5×5×5 k-mesh) to 10 s (500 k-points) on 4 vCPUs (Intel Xeon), summing to 26 s.", "r²SCAN relaxation (5 atoms, 128 k-points, 5 steps): 8 s on 4 vCPUs (Intel Xeon).", "r²SCAN single point with band energies, 3 runs (5 atoms, 128 k-points): from 7 s (bands at 26 k-points) to 9 s (bands at 99 k-points) on 4 vCPUs (Intel Xeon), summing to 24 s.", "r²SCAN+SOC single point with band energies (5 atoms, 5×5×5 k-mesh, bands at 11 k-points): 13 s on 4 vCPUs (Intel Xeon).", "r²SCAN+SOC single point with band energies (5 atoms, 5×5×5 k-mesh, with a search for the band edges over many further k-points): 7 s on 16 vCPUs (Intel Xeon).", "Together these used 7.3 vCPU-minutes."]}}